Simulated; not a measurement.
{"formula": "NbCoB2", "space_group": "Pnma", "property": "magnetocrystalline anisotropy and orbital moments", "method": {"name": "r²SCAN with spin–orbit coupling, in the projected form, by second variation, summed by tetrahedra, without the spins' canting", "program": "dft", "known_error": "On 20 ferromagnetic metals in our tests, given their measured structures and orders, it had the measured easy direction for 16 and the anisotropy constant within a factor of two for 10, but another order can reverse its sign. r²SCAN has no unique form for spins that can tilt. On 60 random magnets with small cells, in the DFT code but with smearing, older PAW data and coarser k-meshes, the spin–orbit part in its multicollinear form, which we trust less, differed from the projected form's by a median of 21%, and had the other sign for 6."}, "notes": ["The anisotropy is for 0 K, and includes the dipolar energy. We haven't tested the orbital moments against measurements.", "The remaining notes are on the crystal's structure and ground state.", "r²SCAN can give a metal moments that are too large, or that the real one lacks, and can choose the wrong order."], "structure": {"cell": {"a": 6.061, "b": 3.083, "c": 8.213}, "sites": [["Nb", "4c", 0.1328, 0.25, 0.1323], ["Co", "4c", 0.4956, 0.25, 0.8871], ["B", "4c", 0.168, 0.25, 0.8302], ["B", "4c", 0.2425, 0.25, 0.4226]], "relaxed_in": "r²SCAN", "starting_structure": "a measured one from the Crystallography Open Database"}, "values": {"anisotropy_constant_MJ_per_m3": 0.27, "anisotropy_energy_meV_per_magnetic_atom": 0.064, "easy_axis": "b", "hard_axis": "a", "direction_is_clear_of_the_k_point_error": true, "orbital_moments_μB": {"spins along b": {"Co": 0.039}, "spins along c": {"Co": 0.05}}}, "ground_state": {"method": "r²SCAN", "program": "dft", "energy_above_hull_meV_per_atom": null, "magnetic_order": "antiferromagnetic"}, "notes_on_the_results": {"notes": ["In the calculated order, spins are parallel out to 3.08 Å, and opposed in all of the Co–Co pairs at 3.77 Å and in all at 4.87 Å. The real crystal's pattern can be another.", "Spin–orbit coupling is added to the collinear state by second variation. In r²SCAN the spin moments within atomic spheres are Co ±1.13 μB.", "The easiest direction is b. Spins along c cost 0.064 meV per magnetic atom more, and along a, the hardest, 0.324. The barrier between the first two is K = 0.269 MJ/m³, to within about 0.022 from the k-points and how they are summed.", "In meV per magnetic atom, the energy along c less that along b is made of +0.045 from spin–orbit coupling in second variation with smearing, +0.011 from removing the smearing and +0.009 from the dipolar fields between the atoms (without a sample's shape). Half the change in each element's spin–orbit energy is Nb +0.029, Co +0.017, B +0.000. That splits what two elements cause together equally between them, and would add up to the first part if second order were exact.", "Orbital moments are means over a site's atoms, projected on orthogonalised (Löwdin) atomic orbitals, in second variation, and positive where parallel to the atom's spin.", "The dipolar part is summed over the spin density of the run without spin–orbit coupling. It leaves out each atom's field on itself, taking an atom to be all the points that lie nearest to it. With touching spheres as the atoms, it would be +0.010 meV per magnetic atom, in place of +0.009.", "In its projected form, r²SCAN sees the spin density only along the direction that is being tested, so a tilt of the spins away from that direction has no exchange field. Symmetry lets the spins cant when they lie along some of these directions. The projected form leaves out the energy of that canting, which can exceed the whole anisotropy, and reverse its sign.", "The finest k-mesh has 2,880 points. The directions' energies are summed on it by tetrahedra, which have no smearing but converge more slowly with the k-mesh. The density, the spin and orbital moments and the elements' shares have a Gaussian smearing of 0.1 eV. The PAW data and the cutoff, of 561 eV, are the defaults of the DFT code."]}, "run_times": {"this_property": ["r²SCAN single point (16 atoms, 360 k-points, spin-polarised): 28 s on 8 vCPUs (Intel Xeon).", "NumPy and SciPy, dipolar sum over the spin density: 5 s on 8 vCPUs (Intel Xeon).", "r²SCAN single point with force-theorem magnetic anisotropy, continued from the converged state (16 atoms, 360 k-points, 2,880-point k-mesh for the non-self-consistent bands, spin-polarised): 4.5 min on 8 vCPUs (Intel Xeon).", "Together these used 41 vCPU-minutes."]}}